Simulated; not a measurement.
{"formula": "Ta4BS5", "space_group": "C2/m", "property": "optical response and colour of a metal", "method": {"name": "r²SCAN", "program": "dft", "known_error": "In our tests on 21 metals, its reflectance near 633 nm missed the measured one by 4 percentage points in the median, but by 19 to 28 in copper, TiN and AuAl₂, and in an earlier test by 38 in VN."}, "notes": ["The spectrum is that of independent particles, without local fields or spin–orbit coupling. The free electrons' damping isn't calculated, but taken as 0.1 eV. The transitions between bands are smeared by 0.1 eV, and their lifetimes, which would smooth peaks and dips, are left out.", "A reflectance is a flat surface's at normal incidence, and the colour is that of its mirror reflection in daylight. They and ε are means over polarisations. The film is free-standing and has that mean ε, and the sunlight is AM1.5G. The sphere is far smaller than the wavelength, and a value for a range is a mean over photon energy.", "The lowest plasmon is taken as the first energy at which ε₁ rises through zero with an ε₂ under 2, or under 5 if that zero is sharp. The strongest peak of energy loss can lie far higher."], "structure": {"cell": {"a": 15.341, "b": 3.386, "c": 6.941, "beta": 103.11}, "sites": [["Ta", "4i", 0.1438, 0, 0.0763], ["Ta", "4i", 0.499, 0, 0.2156], ["B", "2a", 0, 0, 0], ["S", "2c", 0, 0, 0.5], ["S", "4i", 0.3289, 0, 0.1643], ["S", "4i", 0.3371, 0, 0.6639]], "relaxed_in": "r²SCAN", "starting_structure": "a calculated one from the Alexandria database"}, "values": {"unscreened_plasma_energy_of_free_electrons_eV": 2.52, "least_unscreened_plasma_energy_over_polarisations_eV": 0.79, "polarisation_of_plasmon_and_onset": "in the direction in which the crystal conducts best", "lowest_plasmon_eV": 1.14, "interband_onset_eV": null, "width_of_clear_window_above_plasmon_eV": 0.0, "reflectance_percent": {"450 nm": 49, "550 nm": 45, "633 nm": 44, "650 nm": 44}, "permittivity_at_633_nm": {"ε1": 15, "ε2": 13}, "interband_ε2": {"0.5 eV": 8.9, "0.75 eV": 3.6, "1 eV": 2.5, "1.25 eV": 3.4, "1.5 eV": 7.7, "2 eV": 14, "3 eV": 12, "5 eV": 8.0}, "colour_CIELAB": {"L*": 73, "a*": -1, "b*": -3, "C*": 3}, "sunlight_absorbed_by_an_opaque_piece_percent": 57, "daylight_through_a_10_nm_film_percent": 26, "width_of_hyperbolic_range_eV": 0.69, "absorption_of_a_small_sphere_in_water_um2_per_um3": {"400 to 700 nm": 12, "700 to 1350 nm": 4.1}, "mean_interband_ε2_from_800_to_2500_nm": 4.3}, "ground_state": {"method": "r²SCAN", "program": "dft", "energy_above_hull_meV_per_atom": 18, "magnetic_order": "none"}, "notes_on_the_results": {"notes": ["The free electrons' plasma energy is 2.52 eV (4.0 along b, 1.5 at 12° from c and 0.8 at 25° from a). The plasmon is given for light polarised in the direction in which the crystal conducts best. With the transitions between bands, the lowest plasmon lies at 1.14 eV, where that polarisation's ε₁ rises through zero and ε₂, with the free electrons' part, is 3.2. With such a loss a zero counts only if its width is under a fifth of its energy, and this one's width is 0.15 eV, which depends on the assumed damping.", "Up to 8 eV, the mean ε₂ of the transitions between bands has local peaks of 20 at 2.5 eV and 10 at 5.8 eV. For light polarised in the direction in which the crystal conducts best, the ε₂ of the transitions between bands is already over 1 at 0.3 eV, the lowest energy that is looked at, so no onset is given. It is over 1 at the plasmon, so no clear window, in which it would stay under 1, opens there.", "At 633 nm, depending on the polarisation, the reflectance runs from 42 to 46%, a contrast of 4 points.", "Between 0.5 and 5 eV, a small sphere of it in water absorbs with its most prominent peak at 1.07 eV, where its cross-section for each volume is 10 μm² per μm³ and ε is −3.1 + 3.8i for the polarisation that absorbs most. By 5 eV that cross-section has risen further, to 30. The sphere's plasmon needs ε₁ near −3.5 and a small ε₂.", "From 0.36 eV to 1.05 eV the crystal is hyperbolic: ε₁ is negative for one polarisation and positive for another, and in both larger in size than ε₂. The loss matters least at 0.64 eV, where ε is −39 + 13i along b and 10 + 2.9i at 14° from c. Its lower end is set by the positive ε₁, and just beyond it ε is 11 + 11i nearly perpendicular to the bc plane. Its upper end is set by the negative ε₁, and just beyond it ε is −3.6 + 3.9i along b."]}, "run_times": {"this_property": ["r²SCAN single point with independent-particle optics (10 atoms, 405 k-points, 116 bands, k·p interpolation between the k-points): 31 s on 16 vCPUs (AMD EPYC)."]}}